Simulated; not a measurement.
{"formula": "NaAlTi3O8", "space_group": "Cm", "property": "spin–orbit splittings at the band edges", "method": {"name": "r²SCAN with spin–orbit coupling", "program": "dft", "known_error": "In our tests on 11 semiconductors with no atom heavier than tellurium, r²SCAN's split-off energies were typically 5% under the measured ones (in Carrier and Wei, arXiv:cond-mat/0403409), while its gaps are usually too narrow, and its spin splittings have had only one test against measurement (Sakano et al., arXiv:1205.3005)."}, "notes": ["The bands, and so the gap, were made self-consistent with spin–orbit coupling, with no atom moved.", "Coordinates of k are in the reciprocal axes of the conventional cell.", "The remaining notes are on the crystal's structure and ground state.", "In a wide-gap oxide of Ti, V, Nb, Ta, Mo or W, the gap in r²SCAN is typically 0 to 15% below the measured edge of absorption, by our tests."], "structure": {"cell": {"a": 12.122, "b": 3.763, "c": 6.439, "beta": 108.09}, "sites": [["Na", "2a", 0, 0, 0], ["Al", "2a", 0.3135, 0, 0.7472], ["Ti", "2a", 0.4131, 0, 0.3331], ["Ti", "2a", 0.6197, 0, 0.7559], ["Ti", "2a", 0.7183, 0, 0.3516], ["O", "2a", 0.1581, 0, 0.7635], ["O", "2a", 0.2537, 0, 0.4129], ["O", "2a", 0.386, 0, 0.0453], ["O", "2a", 0.4606, 0, 0.6966], ["O", "2a", 0.5748, 0, 0.4218], ["O", "2a", 0.6445, 0, 0.0649], ["O", "2a", 0.7863, 0, 0.7093], ["O", "2a", 0.8791, 0, 0.3447]], "relaxed_in": "r²SCAN", "starting_structure": "a calculated one from the Materials Project"}, "values": {"r²SCAN_gap_without_the_coupling_eV": 3.06, "r²SCAN_gap_with_the_coupling_eV": 3.06, "valence_top_at": "near k = (1, 0.42, −0.5)", "conduction_bottom_at": "near k = (0, 0, 0.08)", "valence_spin_splitting_meV": 3, "conduction_spin_splitting_meV": 2, "conduction_spin_splitting_coefficient_α_eV_Å": "under 0.05"}, "ground_state": {"method": "r²SCAN", "program": "dft", "energy_above_hull_meV_per_atom": 3, "magnetic_order": "none"}, "notes_on_the_results": {"notes": ["Without the coupling, neither edge is a threefold level that lies clear of the other bands, so no split-off energy is given.", "Spins at the valence edge: the band's two branches lie 3.3 meV apart. The edge is a valley away from the k-points at which time reversal makes them meet, so it has no linear coefficient.", "Spins at the conduction edge: the band's two branches lie 1.6 meV apart. The edge lies 0.086 Å⁻¹ from Γ, where time reversal makes them meet, and under 1 meV lower than the band there. Near Γ they have no splitting that is linear in k, or one with a coefficient under 0.05 eV Å. The fit gives about 0.013, which is too small to be resolved here."]}, "run_times": {"this_property": ["r²SCAN+SOC single point with band energies (13 atoms, 72 k-points, with a search for the band edges over many further k-points): 40 s on 16 vCPUs (Intel Xeon)."]}}